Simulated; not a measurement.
{"formula": "BaRuF6", "space_group": "R-3m", "property": "magnetic ordering temperature, exchange couplings and magnons", "method": {"name": "r²SCAN fit to collinear orders' energies, with a classical Monte Carlo", "program": "The DFT code and UppASD 6.0.2", "known_error": "On insulators in our tests, it came within a quarter of the measured ordering temperature for 8 of 17, and was mostly too high."}, "notes": ["These values belong to the calculated collinear order, which may well not be the real one, and another order would have others.", "The couplings are from the energies of collinear orders, with the relaxed crystal held. 16 runs were made, in cells of up to 32 atoms. The k-meshes have 40 to 96 points. The order's distortion, which is averaged out of the structure, is left out of these runs too. It lowers the calculated order, so the model can understate that order's stability and its ordering temperature.", "The Curie–Weiss temperature is much rougher than an ordering temperature, and can have the wrong sign where couplings compete.", "With the same couplings, quantum spins S would have mean-field and Curie–Weiss temperatures (S + 1)/S times as large as these classical ones.", "The remaining notes are on the crystal's structure and ground state.", "r²SCAN can choose the wrong magnetic order, or give one to a crystal that really has none."], "caution": "Some of these results are doubtful; see the notes after them.", "structure": {"cell": {"a": 7.496, "c": 7.205}, "sites": [["Ba", "3a", 0, 0, 0], ["Ru", "3b", 0, 0, 0.5], ["F", "18h", 0.1183, 0.8817, 0.6607]], "relaxed_in": "r²SCAN", "starting_structure": "a calculated one, made by putting other elements into a structure from the Materials Project or the Crystallography Open Database and relaxing it with the learned potential PET-OMat"}, "values": {"neel_temperature_K": null}, "ground_state": {"method": "r²SCAN", "program": "dft", "energy_above_hull_meV_per_atom": 0, "magnetic_order": "antiferromagnetic"}, "notes_on_the_results": {"notes": ["The fit is too poor for any of the figures below to be given as a value. Such a misfit comes from couplings of more than two spins, from orbitals that are filled differently in different orders, or from longer couplings than could be fitted.", "They are fitted to E = −Σ J e·e over pairs of unit vectors, so a positive J favours parallel spins. There are 5 couplings, out to 9.0 Å, which take in those of longer bonds. Of the couplings, 4 are too small to tell from none, and taken as none. The fit misses the energies by 0.07 meV per spin, where those energies span 0.33 meV per spin. The spins are Ru 2.0 μB, by the orders' net moments.", "The chief couplings in meV, each with the first atom's number of such neighbours and how their spins lie: Ru–Ru −0.04 (6 at 7.50 Å, 67% opposed).", "All of one atom's couplings add up to: Ru +0.07 meV. In such a sum each counts as positive where it favours this order. In the model, parallel spins lie 0.14 meV per spin above this order, with the structure held.", "Cooled in UppASD, the model ends in a spiral or canted state, 0.02 meV per spin below this order. That gain is 33.3% of the cooled state's energy. In that state the Ru–Ru pairs at 7.50 Å that are parallel in this order have a mean cosine of −0.50, and the Ru–Ru pairs at 7.50 Å that are opposed in this order have a mean cosine of −0.50. The gain is under twice what the fit misses its own energies by, so it doesn't show which state is really lower.", "In a classical Monte Carlo (UppASD) the cooled state orders at 0.13 K, against 0.41 K in mean field. That state isn't the collinear order that was calculated. In one direction its order has next to no stiffness, since its layers or chains are hardly coupled or since couplings cancel, and a lone layer or chain of such spins never quite orders. So the Monte Carlo's figure is only an estimate: the temperature at which the order spreads across the finite sample that was simulated, or across one of its layers. Whether and where the real crystal orders would depend on its anisotropy and on quantum fluctuations, which are left out. The Curie–Weiss temperature is −0.83 K.", "The remaining notes are on the crystal's structure and ground state.", "In its magnetic order, a distortion strains the crystal by up to 1.6% and shifts atoms by up to 0.01 Å, which is averaged out in the structure that is given.", "Without a U, the gap in r²SCAN of a compound with moments on an open d shell can be several times too narrow.", "The ground state leaves out spin–orbit coupling, which is strong on Ru, and can change or remove the moments, and with them the order and any gap."]}, "run_times": {"this_property": ["r²SCAN single point, 14 runs (spin-polarised): from 8 s (16 atoms, 96 k-points) to 32 s (32 atoms, 40 k-points) on 16 vCPUs, summing to 3.9 min.", "r²SCAN single point, 2 runs (16 atoms, 80 k-points, spin-polarised): 11 to 13 s each on 4 vCPUs (AMD EPYC).", "UppASD, classical Heisenberg Monte Carlo temperature scan with the model's ground state (2 spins and 6 couplings per cell, supercells of some thousands of spins): 47 s on 16 vCPUs (AMD EPYC).", "Together these used 76 vCPU-minutes."]}}